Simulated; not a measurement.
{"formula": "HfTiPt2", "space_group": "Amm2", "property": "Bader charges", "method": {"name": "r²SCAN, with Bader's analysis of the density", "program": "our DFT code", "known_error": "In our tests on over 100 crystals, our DFT code's and VASP's mean charges of an element differed by 0.01 e in the median, and by about 0.3 e at most, in perchlorates, where our DFT code's match a calculation with all the electrons."}, "notes": ["A Bader charge is not an oxidation state: in a salt it's usually smaller, and in an alloy it also counts how the atoms share the space.", "Our own script averages the atoms' charges, and gives any maximum of the density on a bond between two like atoms of a non-metal or metalloid to those atoms.", "Electrons between the atoms, as in an electride, count as an atom's unless the density has a maximum there.", "The values leave out spin–orbit coupling."], "structure": {"cell": {"a": 4.234, "b": 3.267, "c": 10.133}, "sites": [["Hf", "2a", 0, 0, 0], ["Ti", "2b", 0.5, 0, 0.2866], ["Pt", "2a", 0, 0, 0.7372], ["Pt", "2b", 0.5, 0, 0.5522]], "relaxed_in": "r²SCAN", "starting_structure": "a calculated one from the Open Quantum Materials Database"}, "values": {"mean_charges_e": {"Hf": 1.84, "Ti": 1.59, "Pt": -1.71}, "mean_basin_volumes_Å3": {"Hf": 12.7, "Ti": 10.1, "Pt": 23.6}}, "ground_state": {"method": "r²SCAN", "program": "our DFT code", "energy_above_hull_meV_per_atom": 34, "magnetic_order": "none"}, "run_times": {"this_property": ["Our DFT code, r²SCAN single point with Bader charges (4 atoms, 2,940 k-points): 61 s on 4 vCPUs (AMD EPYC)."]}}